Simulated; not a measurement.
{"formula": "BiCmO3", "space_group": "C2/m", "property": "electric field gradients and quadrupole couplings", "method": {"name": "r²SCAN", "program": "dft", "known_error": "In our tests on 74 crystals, none a known magnet or with a U, 83 quadrupole couplings lay typically 10% from the measured ones, but small ones can be far off, and in four salts with nearly degenerate d orbitals Fe's Mössbauer splittings were mostly 1.6 to 3 times too large."}, "notes": ["The gradients are for atoms at rest. Vzz is the tensor's principal value of largest size. A coupling is the size of eQVzz/h, for the isotope's tabulated quadrupole moment Q (Stone, IAEA, INDC(NDS)-0833, 2021, and for Bi arXiv:2503.19488). A site's number counts its element's sites in the structure's order. The gradients are calculated with harder PAW data than usual, which can change the gradients at elements other than Bi by about a tenth.", "Spin–orbit coupling is left out, which can move the gradients at and beside Bi and Cm. In our tests it moved some heavy elements' by next to nothing, and Bi's in Bi₂Se₃ by over half.", "The gradients are those of the magnetic state, whose order, uneven filling of the orbitals or slight distortion can give a site a gradient or an asymmetry that the structure's symmetry forbids. Where it makes a site's atoms differ, the largest is given. An NQR line leaves out the hyperfine field of that order, which would split it.", "The remaining notes are on the crystal's structure and ground state.", "Nearly all the compounds of Cm from which the hull is built are copies of like elements' compounds, so a missing competing phase is likelier than usual.", "The gap in r²SCAN is typically 20 to 30% too narrow, by our tests.", "With spin–orbit coupling a gap in r²SCAN is usually too narrow, so it needn't be nearer the real one than the gap without.", "r²SCAN can choose the wrong magnetic order, or give one to a crystal that really has none."], "caution": "The crystal's structure or ground state is in some doubt; see the notes after the results.", "structure": {"cell": {"a": 13.807, "b": 3.776, "c": 6.861, "beta": 118.7}, "sites": [["Bi", "4i", 0.1182, 0, 0.4568], ["Cm", "4i", 0.3668, 0, 0.029], ["O", "4i", 0.0615, 0, 0.7148], ["O", "4i", 0.2403, 0, 0.1724], ["O", "4i", 0.4261, 0, 0.752]], "relaxed_in": "r²SCAN", "starting_structure": "a guess, made by putting other elements into another crystal's structure, with its cell estimated from like compounds, by learned potentials and a fit to DFT's volumes"}, "values": {"sites": {"Bi": {"Vzz_1e21_V_per_m2": -41.5, "asymmetry": 0.11, "Vzz_axis": "towards a neighbouring O", "isotope": "209Bi", "quadrupole_coupling_size_MHz": 424, "highest_NQR_line_MHz": 70.5}, "Cm": {"Vzz_1e21_V_per_m2": null}, "O1": {"Vzz_1e21_V_per_m2": 5.06, "asymmetry": 0.55, "isotope": "17O", "quadrupole_coupling_size_MHz": 3.13, "highest_NQR_line_MHz": 0.893}, "O2": {"Vzz_1e21_V_per_m2": 0.82, "asymmetry": 0.07, "isotope": "17O", "quadrupole_coupling_size_MHz": 0.506, "highest_NQR_line_MHz": 0.152}, "O3": {"Vzz_1e21_V_per_m2": -4.97, "asymmetry": 0.69, "isotope": "17O", "quadrupole_coupling_size_MHz": 3.07, "highest_NQR_line_MHz": 0.856}}}, "ground_state": {"method": "r²SCAN", "program": "dft", "energy_above_hull_meV_per_atom": 0, "magnetic_order": "antiferromagnetic"}, "notes_on_the_results": {"notes": ["In 10²¹ V/m², Vzz comes out as +10.1 (asymmetry 0.15) at Cm. That isn't given as a value, since the f shell may be partly filled, and this calculation can't be relied on for which of its orbitals are filled.", "By Löwdin's projections, Bi's p orbital along the axis of Vzz holds 0.64 electrons, and the two across it 0.53 each on average. These counts move charge from anions to cations, so they compare only between sites with like neighbours, and to about 0.03 electron. In our tests an imbalance of under 0.2 electron followed the gradient poorly.", "The remaining notes are on the crystal's structure and ground state.", "In rougher runs, whose k-points may differ, another magnetic order lies only 0.2 meV per Cm above the one that is given, and has a gap in r²SCAN that is about 0.5 eV narrower."]}, "run_times": {"this_property": ["r²SCAN single point with electric field gradients (10 atoms, 240 k-points, spin-polarised, 800 eV cutoff): 2.4 min on 16 vCPUs (Intel Xeon).", "r²SCAN single point (10 atoms, 240 k-points, spin-polarised): 38 s on 16 vCPUs (Intel Xeon).", "Together these used 49 vCPU-minutes."]}}